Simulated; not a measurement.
{"material": "amorphous Si₈₈Zr₁₂ oxide", "nominal_atomic_percent": {"O": 66.67, "Si": 29.33, "Zr": 4.0}, "how_its_cells_were_made": "The learned potential PET-MAD-S 1.6 cooled 6 melts of about 99 atoms (starting temperature 4000 to 4500 K) at 88 to 99 K/ps, with its pressure corrected to DFT's, to 45% of their starting temperature, and then to 300 K in a few ps. VASP, in r²SCAN+rVV10 without spin, then relaxed each glass's atoms and volume at 0 K. Springs kept the hot anions from pairing. So fast a quench leaves more disorder than a real glass has, and the composition may really crystallise or unmix.", "cell": "Number 2 of 6. One cell's values scatter about the glass's.", "atoms_in_the_cell": {"O": 66, "Si": 29, "Zr": 4}, "structure": {"method": "A learned potential's quench, last relaxed in r²SCAN+rVV10 by our DFT code.", "cubic_cell_side_angstrom": 11.593, "positions_angstrom": {"O": [[3.24, 2.49, 8.96], [7.46, 11.03, 8.61], [1.41, 1.12, 10.46], [2.68, 6.38, 5.12], [6.28, 2.73, 5.02], [9.13, 6.37, 7.87], [3.84, 8.47, 11.42], [1.92, 4.07, 6.23], [9.64, 1.35, 7.14], [2.91, 9.97, 5.39], [4.41, 3.9, 1.91], [11.1, 2.84, 0.35], [2.26, 7.12, 1.22], [7.44, 0.59, 4.05], [1.69, 8.41, 3.76], [7.49, 9.58, 3.76], [4.79, 6.49, 1.48], [2.85, 10.76, 2.83], [9.82, 10.33, 2.92], [2.97, 0.14, 7.93], [7.91, 6.7, 11.48], [7.59, 2.84, 2.69], [2.34, 4.23, 3.62], [0.61, 10.14, 7.29], [5.22, 10.8, 3.93], [10.44, 0.8, 4.59], [10.03, 3.89, 2.71], [8.68, 3.62, 0.38], [7.72, 10.48, 1.25], [7.49, 1.97, 8.76], [5.36, 9.53, 7.94], [7.85, 8.65, 7.73], [9.17, 3.77, 7.82], [5.98, 4.77, 11.53], [6.12, 9.69, 10.78], [1.1, 4.84, 1.14], [10.26, 6.32, 1.29], [10.0, 8.51, 6.19], [8.58, 8.12, 2.01], [3.94, 2.21, 3.94], [4.31, 4.32, 5.41], [1.2, 3.66, 10.09], [11.16, 3.1, 5.87], [5.23, 0.83, 8.93], [10.65, 8.32, 8.45], [0.59, 10.65, 4.17], [5.82, 6.79, 9.81], [4.4, 1.92, 6.61], [1.03, 6.16, 10.44], [10.28, 4.74, 10.02], [0.24, 4.89, 7.99], [6.83, 0.55, 11.0], [0.21, 6.29, 4.2], [6.86, 10.6, 6.08], [5.15, 11.06, 1.29], [11.49, 0.5, 2.09], [4.31, 8.76, 2.41], [2.35, 2.26, 1.81], [0.82, 2.3, 7.97], [3.07, 8.58, 8.7], [7.7, 4.95, 9.6], [8.77, 2.69, 5.04], [3.34, 5.15, 11.39], [7.98, 5.45, 2.16], [0.94, 7.83, 6.31], [9.78, 2.2, 9.8]], "Si": [[1.94, 5.86, 0.22], [4.72, 2.76, 5.28], [6.85, 9.95, 7.57], [3.27, 3.14, 2.79], [4.64, 5.04, 0.79], [1.69, 2.27, 9.36], [11.42, 8.78, 7.04], [2.05, 9.98, 4.04], [8.56, 3.93, 2.01], [6.81, 5.85, 10.63], [9.28, 7.97, 7.58], [8.43, 9.65, 2.45], [0.39, 4.95, 9.6], [7.52, 2.19, 4.17], [1.34, 7.26, 4.83], [4.42, 10.38, 2.58], [3.79, 7.77, 1.25], [10.95, 11.37, 3.43], [9.9, 3.26, 11.01], [3.99, 1.35, 8.07], [6.75, 0.67, 9.38], [6.73, 10.79, 4.5], [8.67, 6.68, 1.33], [0.61, 3.58, 7.0], [6.44, 10.8, 0.29], [9.02, 5.06, 8.74], [9.01, 2.23, 8.35], [10.04, 1.94, 5.65], [2.8, 4.79, 5.1]], "Zr": [[0.89, 1.53, 0.77], [4.83, 8.52, 9.71], [11.39, 5.3, 2.53], [2.62, 9.9, 7.36]]}}, "density": {"method": "The volume that VASP's r²SCAN+rVV10 gave after the learned potential's quench.", "known_error": "It was 4% from the measured density (root mean square) in 45 oxide glasses and dense films.", "g_per_cm3": 2.38}, "thermal_conductivity": {"method": "Calculated by the harmonic theory of Allen and Feldman, in r²SCAN+rVV10 without spin, by our plane-wave PAW DFT code. That relaxed the cell's atoms again at its volume, to 0.003 eV/Å, and found its force constants by perturbation theory, at 500 eV and Γ. They were interpolated to 4×4×4 wavevectors, with the long-ranged forces of the Born charges. A mode's diffusivity sums its couplings to the others by the heat flux, and we gave that sum's delta function a Gaussian's standard deviation of 1.5 meV, which is four spacings of the lower half of the modes. The modes have Bose–Einstein statistics, and the structure is frozen at every temperature. Anharmonicity, the long free paths of sound waves, any electrons' heat and a film's interfaces are left out.", "known_error": "It usually reads low, and it failed its check on films. For about 55 bulk oxide glasses at room temperature, it gave a median 0.8 of the measured value, and 0.65 to 1.1 for eight in ten. About a quarter of those were measured as diffusivities, which we multiplied by our own heat capacities. For 19 oxide and nitride films the median was 0.8 too, but that range was 0.5 to 1.6, and it predicted the changes between one laboratory's films no better than assuming none. In–Zn and In–Ga–Zn oxides read 0.45 to 0.75, and no oxide of Hf or Zr could be checked. Other temperatures are nearly unchecked, and the cold values can be much lower still, as Si₃N₄'s was at 100 K.", "cautions": ["Some of these results are doubtful; see the notes after them."], "at_300_k_w_per_m_k": 0.808, "along_x_y_and_z_at_300_k_w_per_m_k": [0.879, 0.703, 0.843], "by_temperature_w_per_m_k": {"100 K": 0.431, "150 K": 0.578, "200 K": 0.679, "250 K": 0.752, "300 K": 0.808, "400 K": 0.886, "500 K": 0.935, "600 K": 0.967}, "notes_on_the_results": {"cautions": ["In this cell, some interpolated modes away from Γ are imaginary, and are left out."]}}, "dielectric_response": {"method": "Perturbation theory in r²SCAN+rVV10 by our DFT code, on a shifted 2×2×2 mesh, with the ions' part from the harmonic modes at Γ. One soft mode can dominate that part in a cell.", "known_error": "These weren't themselves checked against measurements. In 356 oxide cells both constants were a median 2% above those of a method in VASP, whose static constant erred by about 25% against measured oxides. That one was 1.6 to 1.8 times too high for five of nine films with much La or Zr, and only 0.4 to 0.6 of the four highest measured constants, those of Nb₂O₅, SrTa₂O₆, LaLuO₃ and a bismuth borate.", "electronic_dielectric_constant": 2.26, "static_dielectric_constant": 4.61, "mean_born_charges_e": {"O": -1.68, "Si": 3.25, "Zr": 4.14}}, "run_times": ["r²SCAN+rVV10 relaxation, perturbation theory with a field and Allen–Feldman sums in our DFT code (99 atoms): 466 s on 16 vCPUs (AMD EPYC)."]}